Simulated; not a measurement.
{"property": "formation energy and charge levels of a defect in a 2D semiconductor or insulator", "host": "monolayer WSe₂ (2H) under 2% biaxial compression", "formula": "WSe2", "defect": "Co on a site of W", "symbol": "Co_W", "series": ["Atoms on a site of W, in monolayer WSe₂ under 2% biaxial compression, with what is put in changing", "Co_W in monolayer WSe₂, with the biaxial strain changing"], "method": "Plane-wave PAW DFT in our DFT code, on a free-standing monolayer that repeats only in its plane, with no symmetry and no vibrations. r²SCAN+rVV10 made 94 rough relaxations in a cell of 48 sites at one k-point, from different sites, remade bonds, random moves and net spins, and from the lowest neutral shapes among 120 relaxations in a learned potential. The search had no starts from the learned potential PET-MAD. In 3,051 other cases its starts gave a neutral form over 0.1 eV (4% of a typical gap) below the other first starts' in 1.0%, and such a form of another defect in 2.4%. That test covered only neutral states. r²SCAN+rVV10 relaxed the lowest few at each charge in the main cell of 108 sites at Γ, and HSE06, which has no dispersion here, relaxed the lowest few of those, and each charge's shape at the next. r²SCAN+rVV10 also tried HSE06's lowest. rev-vdW-DF2 relaxed only r²SCAN+rVV10's lowest, or failing that HSE06's. Each of these three functionals has its own lattice, which is strained and held. Forces were brought under 0.025 eV/Å. The charges from −2 to +2 were tried. The screened hybrid is a single point on HSE06's structure. It is r²SCAN with a share of exact exchange that follows the sheet's calculated screening, from 7% at short range to 100% at long range. Spin–orbit coupling is only in the values that name it, which are single points with any moment along the normal. Each listed charge's lowest state in the main cell was tested by our DFT code's search for lower electronic states. A charged cell is corrected to a lone defect by our own form of the dielectric-slab correction (after Komsa and others, Phys. Rev. X 4, 031044), with r²SCAN+rVV10's static polarisabilities and the far atoms' potentials.", "lab_check_and_known_error": "This kind missed its lab check for levels, sites and ionisation energies, and passed it for the type of doping. The levels were measured by tunnelling in Mo and W dichalcogenides on substrates, while these sheets are free, and are themselves uncertain by 0.1 to 0.35 eV. With spin–orbit shifts added, HSE06's one-electron levels missed 21 measured depths by 0.30 eV on average (14% of the gap, against a mark of 10%), mostly by being shallower, and ordered 87% of clearly different pairs rightly. Its charge transition levels missed 12 by 0.29 eV (15%), the screened hybrid's by 0.27 (14%), and both ordered only 55% rightly. HSE06 had the measured type of doping in 24 of 26 cases, and the site, shape or spin in 10 of 14, some of them measured on thicker crystals, and two hosts' ionisation energies missed by 3% on average. Before doubtful measurements were set aside those were 25 of 29, 10 of 15 and, for three hosts, 6%. No formation energy was checked against a measurement. In r²SCAN+rVV10, and mostly in Mo and W dichalcogenides, a cell about twice as large moved formation energies and levels by 0.02 eV on average (under 1% of the mean energy or gap), though a shallow carrier's can move by 0.2. In that functional VASP repeated 49 formation energies to 0.02 eV on average (0.7% of their mean size), and 99 levels to under 0.01 eV (0.3% of the gap). In 59 cases from across this kind, a search with three times the starts found an HSE06 state that was over 0.1 eV lower (4% of a typical gap) at 10 of 195 charges, by up to 0.85 eV, though at none in a Mo or W dichalcogenide.", "definitions": "A defect counts as named while its guests stay near their sites and no other atom leaves its own by most of a bond. Other defects of the same atoms, such as swaps, weren't searched in full. Charge transition levels are thermodynamic, between the lowest shapes and spins found at each charge, and include the weakly screened energy of charging a sheet in vacuum. Of the band gaps, only the screened hybrid's and G₀W₀'s have that energy too, so a level just beyond another method's edge (a negative depth) can be inside a free sheet's gap. The screened hybrid's depths can be a few tenths of an eV too large, as its gap is mostly wider than G₀W₀'s and lacks spin–orbit coupling. A substrate or a dielectric would narrow the gap, and make donors and acceptors shallower. A carrier spreads over the cell if its mean weight on the outer half of the atoms is over 60% of that on all. A charge that is only such a carrier isn't counted, and a method that doesn't hold a charge has no value for its levels. A defect that is positive at mid-gap acts as a donor, and one that is negative as an acceptor, while a neutral one may still be a deep trap. There two charges are given where a level lies within 0.1 eV, and a neutral defect's spread carrier counts as given up. The screening length is 2π times the in-plane polarisability. One-electron levels are Kohn–Sham eigenvalues above that method's valence band, aligned by the far atoms with no charge correction. They're among the ten bands on either side of the last filled one, less those that spread over the cell. Without spin or spin–orbit coupling each holds two electrons. HSE06's solid reservoirs have r²SCAN+rVV10's cells, which are scaled to its own minimum unless they hold layers, chains or molecules. In a limit that is rich in one of the host's elements, the monolayer sets the other's, and no further compound is considered. A method in which the monolayer is unstable against its elements has no such limits. Heights count from the bent sheet, and nearest atoms are in Å from the defect's middle, with z along the normal. Moments are Hirshfeld's. A small v is a vacancy.", "notes": ["The functionals differ over magnetic metals, and HSE06 suits them least, so formation energies from metallic Co are less sure, though the levels don't rest on that. In HSE06, r²SCAN+rVV10 and rev-vdW-DF2 that metal has 2.0, 1.7 and 1.6 μB, and a cohesion of 3.2, 4.9 and 5.2 eV an atom.", "Co_W(+1) has its Co 0.15 Å from the site in r²SCAN+rVV10, from which rev-vdW-DF2 starts, against HSE06's 0.01.", "Co_W(-1) is counted, in r²SCAN+rVV10 and the runs that start from it, with a net spin of 4 μB.", "Co_W(-1) has another spin within 0.05 eV in HSE06, so its spin is undecided.", "Co_W(-1) has opposed moments in HSE06, which favours them, so it may be a broken-symmetry stand-in for the true spin state. Its largest moment is 2.3 μB there, and 1.7 in r²SCAN+rVV10.", "The charge -3 wasn't tried, and may be stable too."], "host_values": {"lattice_constants_Å": {"HSE06": [3.221], "r²SCAN+rVV10": [3.233], "rev-vdW-DF2": [3.238]}, "bonds_in_HSE06_Å": {"W–Se": [2.51]}, "band_gap_eV": {"HSE06": 2.15, "screened hybrid": 2.67, "r²SCAN+rVV10": 1.77, "rev-vdW-DF2": 1.55, "r²SCAN+rVV10 with spin–orbit coupling": 1.42}, "valence_band_from_the_vacuum_eV": {"HSE06": -5.4, "screened hybrid": -5.7, "r²SCAN+rVV10": -5.26, "rev-vdW-DF2": -5.24, "r²SCAN+rVV10 with spin–orbit coupling": -5.03}, "static_screening_length_in_r²SCAN+rVV10_Å": 43.5, "formation_energy_eV_per_formula_unit": {"HSE06": -1.9, "r²SCAN+rVV10": -1.58, "rev-vdW-DF2": -1.44}}, "formation_energy_when_neutral_eV": {"from hcp Co and bcc W": {"HSE06": 3.52, "r²SCAN+rVV10": 3.21, "rev-vdW-DF2": 3.01}, "on the two limits": "They are lower bounds, since a guest's own compounds with the host's elements may form first, which can raise them by several eV.", "W-rich, with Co from hcp Co": {"HSE06": 3.52, "r²SCAN+rVV10": 3.21, "rev-vdW-DF2": 3.01}, "Se-rich, with Co from hcp Co": {"HSE06": 1.61, "r²SCAN+rVV10": 1.63, "rev-vdW-DF2": 1.57}}, "charge_with_the_Fermi_level_at_mid_gap": {"HSE06": "0", "screened hybrid": "0", "r²SCAN+rVV10": "0", "rev-vdW-DF2": "0"}, "charges_stable_within_the_gap": {"HSE06": [1, 0, -1, -2], "screened hybrid": [1, 0, -1, -2]}, "charge_transition_levels": [{"transition": "(+2/+1)", "from_the_vacuum_eV": {"HSE06": -6.04, "screened hybrid": -5.85, "r²SCAN+rVV10": -5.86, "rev-vdW-DF2": -5.83, "r²SCAN+rVV10 with spin–orbit coupling": -5.83}, "above_the_valence_band_eV": {"HSE06": -0.63, "screened hybrid": -0.15, "r²SCAN+rVV10": -0.6, "rev-vdW-DF2": -0.59, "r²SCAN+rVV10 with spin–orbit coupling": -0.81}, "below_the_conduction_band_eV": {"HSE06": 2.79, "screened hybrid": 2.81, "r²SCAN+rVV10": 2.37, "rev-vdW-DF2": 2.14, "r²SCAN+rVV10 with spin–orbit coupling": 2.23}}, {"transition": "(+1/0)", "from_the_vacuum_eV": {"HSE06": -5.12, "screened hybrid": -5.1, "r²SCAN+rVV10": -5.03, "rev-vdW-DF2": -4.94, "r²SCAN+rVV10 with spin–orbit coupling": -5.01}, "above_the_valence_band_eV": {"HSE06": 0.28, "screened hybrid": 0.6, "r²SCAN+rVV10": 0.23, "rev-vdW-DF2": 0.29, "r²SCAN+rVV10 with spin–orbit coupling": 0.02}, "below_the_conduction_band_eV": {"HSE06": 1.87, "screened hybrid": 2.07, "r²SCAN+rVV10": 1.53, "rev-vdW-DF2": 1.25, "r²SCAN+rVV10 with spin–orbit coupling": 1.41}}, {"transition": "(0/-1)", "caution": "Some of these results are doubtful; see the notes after them.", "from_the_vacuum_eV": {"HSE06": -4.02, "screened hybrid": -3.9, "r²SCAN+rVV10": -4.06, "rev-vdW-DF2": -4.01, "r²SCAN+rVV10 with spin–orbit coupling": -4.04}, "above_the_valence_band_eV": {"HSE06": 1.39, "screened hybrid": 1.8, "r²SCAN+rVV10": 1.2, "rev-vdW-DF2": 1.23, "r²SCAN+rVV10 with spin–orbit coupling": 0.98}, "below_the_conduction_band_eV": {"HSE06": 0.76, "screened hybrid": 0.87, "r²SCAN+rVV10": 0.56, "rev-vdW-DF2": 0.32, "r²SCAN+rVV10 with spin–orbit coupling": 0.44}, "notes_on_the_results": {"caution": ["At the charge -1, r²SCAN+rVV10 has another shape or spin than HSE06, and rev-vdW-DF2 starts from that."]}}, {"transition": "(-1/-2)", "caution": "Some of these results are doubtful; see the notes after them.", "from_the_vacuum_eV": {"HSE06": -3.45, "screened hybrid": -3.57, "r²SCAN+rVV10": -3.31, "rev-vdW-DF2": -3.14, "r²SCAN+rVV10 with spin–orbit coupling": -3.3}, "above_the_valence_band_eV": {"HSE06": 1.95, "screened hybrid": 2.13, "r²SCAN+rVV10": 1.96, "rev-vdW-DF2": 2.1, "r²SCAN+rVV10 with spin–orbit coupling": 1.73}, "below_the_conduction_band_eV": {"HSE06": 0.2, "screened hybrid": 0.54, "r²SCAN+rVV10": -0.19, "rev-vdW-DF2": -0.55, "r²SCAN+rVV10 with spin–orbit coupling": -0.3}, "notes_on_the_results": {"caution": ["At the charge -1, r²SCAN+rVV10 has another shape or spin than HSE06, and rev-vdW-DF2 starts from that."]}}], "agreement_of_the_methods": "HSE06, r²SCAN+rVV10 and rev-vdW-DF2 agree on the sign of the formation energy from the elements, and span 0.51 eV, or 14% of the largest. HSE06, screened hybrid, r²SCAN+rVV10 and rev-vdW-DF2 agree on its charge at mid-gap. From the vacuum, the 4 functionals' (+2/+1) levels span 0.21 eV, or 10% of HSE06's gap. From the vacuum, the 4 functionals' (+1/0) levels span 0.18 eV, or 8% of HSE06's gap. From the vacuum, the 4 functionals' (0/-1) levels span 0.16 eV, or 7% of HSE06's gap. From the vacuum, the 4 functionals' (-1/-2) levels span 0.43 eV, or 20% of HSE06's gap.", "states": [{"charge": 2, "method": "HSE06", "net_spin_μB": 1, "structure": "One Co lies 0.16 Å sideways from a site of W, with 6 Se at 2.35 (×2) and 2.41 (×4) Å and 6 W at 3.14 (×2), 3.24 (×2) and 3.44 (×2) Å.", "largest_moments_μB": ["W 0.33", "W 0.33", "Co 0.17"], "Bader_charges_e": ["Co +0.35"], "one_electron_levels_in_the_gap_eV": {"HSE06": ["0.80: up, empty, 54% on W, 35% on Se, 11% on Co", "0.99: up, empty, 46% on W, 39% on Se, 15% on Co", "1.32: up, empty, 62% on Se, 32% on Co, 6% on W", "1.57: up, empty, 54% on Se, 38% on Co, 7% on W", "2.00: up, empty, 52% on W, 48% on Se", "0.81: down, empty, 55% on W, 33% on Se, 12% on Co", "0.94: down, empty, 59% on W, 34% on Se, 7% on Co", "1.09: down, empty, 43% on W, 39% on Se, 17% on Co", "1.48: down, empty, 59% on Se, 34% on Co, 6% on W", "1.72: down, empty, 52% on Se, 40% on Co, 7% on W"], "r²SCAN+rVV10 with spin–orbit coupling": ["0.27 (×2): empty", "0.39: empty", "0.44: empty", "0.52 (×2): empty", "0.62: empty", "0.70: empty", "0.76: empty"]}, "charge_correction_eV": 3.02, "nearest_atoms": ["Co 0.00 0.00 0.00", "Se -1.66 -0.76 1.56", "Se -1.66 -0.76 -1.57", "Se -0.17 1.82 1.57", "Se -0.17 1.82 -1.57", "Se 1.48 -0.85 1.61", "Se 1.48 -0.86 -1.62", "W 3.14 0.05 0.00", "W 1.52 -2.75 0.00", "W 1.48 2.88 0.00", "W -1.76 -2.72 0.00", "W -1.83 2.91 0.00", "W -3.44 0.12 0.00"]}, {"charge": 1, "method": "HSE06", "net_spin_μB": 2, "structure": "One Co lies on a site of W, with 6 Se at 2.50 (×4) and 2.52 (×2) Å and 6 W at 3.25 (×2) and 3.26 (×4) Å.", "largest_moments_μB": ["Co 2.22", "W -0.20", "W -0.18", "W -0.14", "W -0.11", "Se 0.11", "Se 0.11"], "Bader_charges_e": ["Co +0.68"], "one_electron_levels_in_the_gap_eV": {"HSE06": ["0.05 (×2): up, filled, 79% on Se, 11% on Co, 10% on W", "0.92 (×2): up, empty, 56% on W, 40% on Se, 5% on Co", "1.04: up, empty, 60% on W, 35% on Se, 5% on Co", "1.06: down, empty, 51% on W, 32% on Se, 17% on Co", "1.15: down, empty, 44% on W, 39% on Se, 16% on Co", "2.08: down, empty, 39% on Se, 35% on W, 26% on Co"], "r²SCAN+rVV10 with spin–orbit coupling": ["0.01: filled", "0.13: filled", "0.54: empty", "0.58: empty", "0.62: empty", "0.66: empty", "0.78: empty", "0.81: empty", "0.90: empty", "1.07: empty"]}, "charge_correction_eV": 0.73, "nearest_atoms": ["Co 0.00 0.00 0.00", "Se -1.62 -0.95 1.66", "Se -1.62 -0.95 -1.66", "Se 1.62 -0.95 1.66", "Se 1.62 -0.95 -1.66", "Se 0.00 1.89 -1.67", "Se 0.00 1.89 1.67", "W -3.24 -0.05 0.00", "W 3.25 -0.06 0.00", "W -1.63 -2.82 0.00", "W 1.63 -2.83 0.00", "W 1.60 2.84 0.00", "W -1.61 2.84 0.00"], "next_states_found": [{"higher_by_eV": {"HSE06": 0.11}, "net_spin_μB": 2, "structure": "One Co lies 0.09 Å sideways from a site of W, with 6 Se at 2.44 (×4) and 2.50 (×2) Å and 6 W at 3.19 (×2), 3.22 (×2) and 3.38 (×2) Å."}, {"higher_by_eV": {"HSE06": 0.15}, "net_spin_μB": 0, "structure": "One Co lies 0.16 Å sideways from a site of W, with 6 Se at 2.37 (×4) and 2.41 (×2) Å and 6 W at 3.11 (×2), 3.32 (×2) and 3.41 (×2) Å. Its moments are opposed (a broken-symmetry state), so this isn't a true gap between multiplets."}]}, {"charge": 0, "method": "HSE06", "net_spin_μB": 3, "structure": "One Co lies 0.13 Å sideways from a site of W, with 6 Se at 2.48 (×2) and 2.53 (×4) Å and 6 W at 3.14, 3.20 (×2), 3.27, 3.37 and 3.39 Å.", "largest_moments_μB": ["Co 2.28", "W 0.30", "W 0.26", "W -0.22", "W -0.21", "Se 0.13", "Se 0.13"], "Bader_charges_e": ["Co +0.71"], "one_electron_levels_in_the_gap_eV": {"HSE06": ["0.20: up, filled, 78% on Se, 12% on Co, 10% on W", "0.24: up, filled, 80% on Se, 10% on Co, 10% on W", "0.33: up, filled, 58% on W, 38% on Se", "1.17 (×2): up, empty, 56% on W, 38% on Se, 6% on Co", "1.38: down, empty, 55% on W, 33% on Se, 12% on Co", "1.48: down, empty, 42% on W, 38% on Se, 20% on Co"], "r²SCAN+rVV10 with spin–orbit coupling": ["0.17 (×2): filled", "0.26: filled", "0.74: empty", "0.82: empty", "0.90: empty", "0.93: empty", "1.11: empty", "1.36: empty"]}, "nearest_atoms": ["Co 0.00 0.00 0.00", "Se -1.61 -1.05 1.64", "Se -1.61 -1.05 -1.64", "Se -0.04 1.81 -1.68", "Se -0.04 1.82 1.69", "Se 1.57 -1.08 1.66", "Se 1.57 -1.08 -1.66", "W 1.53 2.74 0.00", "W -1.66 2.73 0.00", "W 3.19 -0.18 0.00", "W -3.26 -0.14 0.00", "W -1.66 -2.96 0.00", "W 1.58 -2.98 0.00"], "next_states_found": [{"higher_by_eV": {"HSE06": 0.12}, "net_spin_μB": 1, "structure": "One Co lies 0.19 Å sideways from a site of W, with 6 Se at 2.43 (×2) and 2.55 (×4) Å and 4 W at 3.09 (×2), 3.23 and 3.25 Å. Its moments are opposed (a broken-symmetry state), so this isn't a true gap between multiplets."}, {"higher_by_eV": {"HSE06": 0.12}, "net_spin_μB": 3, "structure": "One Co lies 0.23 Å sideways from a site of W, with 6 Se at 2.38 (×4) and 2.62 (×2) Å and 4 W at 3.06 (×2) and 3.29 (×2) Å."}]}, {"charge": -1, "method": "HSE06", "net_spin_μB": 2, "structure": "One Co lies 0.05 Å sideways from a site of W, with 6 Se at 2.50 (×2) and 2.52 (×4) Å and 6 W at 3.21, 3.24, 3.27 (×2), 3.31 and 3.33 Å.", "largest_moments_μB": ["Co 2.27", "W -0.35", "W -0.32", "W -0.28", "W 0.28", "W -0.23", "W 0.23"], "Bader_charges_e": ["Co +0.77"], "one_electron_levels_in_the_gap_eV": {"HSE06": ["0.50 (×2): up, filled, 78% on Se, 12% on Co, 10% on W", "0.62: up, filled, 53% on W, 41% on Se, 6% on Co", "1.39: up, empty, 56% on W, 40% on Se", "1.53: up, empty, 58% on W, 37% on Se, 6% on Co", "0.20: down, filled, 58% on W, 32% on Se, 10% on Co", "0.74: down, filled, 50% on W, 37% on Se, 13% on Co", "1.65: down, empty, 51% on W, 35% on Se, 14% on Co"], "r²SCAN+rVV10 with spin–orbit coupling": ["0.36 (×2): filled", "0.44: filled", "0.58: filled", "0.88: empty", "1.07: empty", "1.20: empty", "1.36: empty"]}, "charge_correction_eV": 0.8, "nearest_atoms": ["Co 0.00 0.00 0.00", "Se -1.66 -0.96 1.65", "Se -1.66 -0.96 -1.65", "Se 1.59 -0.98 1.66", "Se 1.59 -0.98 -1.66", "Se -0.05 1.88 -1.68", "Se -0.05 1.88 1.69", "W 1.57 2.80 0.00", "W 3.24 -0.07 0.00", "W -1.68 -2.86 0.00", "W -1.66 2.82 0.00", "W 1.60 -2.86 0.00", "W -3.33 -0.07 0.00"], "next_states_found": [{"higher_by_eV": {"HSE06": 0.01}, "net_spin_μB": 4, "structure": "One Co lies 0.14 Å sideways from a site of W, with 6 Se at 2.38 (×4) and 2.60 (×2) Å and 6 W at 3.16 (×2), 3.26 (×2) and 3.41 (×2) Å."}, {"higher_by_eV": {"HSE06": 0.15}, "net_spin_μB": 6, "structure": "One Co lies 0.09 Å sideways from a site of W, with 6 Se at 2.49 (×2) and 2.53 (×4) Å and 6 W at 3.19 (×2), 3.28 (×2) and 3.38 (×2) Å."}]}, {"charge": -2, "method": "HSE06", "net_spin_μB": 5, "structure": "One Co lies on a site of W, with 6 Se at 2.50 (×4) and 2.52 (×2) Å and 6 W at 3.26 (×4) and 3.28 (×2) Å.", "largest_moments_μB": ["Co 2.49", "W 0.30", "W 0.30", "W 0.18", "Se 0.18", "Se 0.18", "Se 0.17"], "Bader_charges_e": ["Co +0.80"], "one_electron_levels_in_the_gap_eV": {"HSE06": ["0.54 (×2): up, filled, 79% on Se, 11% on Co, 10% on W", "0.76: up, filled, 59% on W, 35% on Se, 6% on Co", "0.80 (×2): up, filled, 52% on W, 44% on Se", "0.50: down, filled, 53% on W, 30% on Se, 17% on Co", "1.85: down, empty, 52% on W, 33% on Se, 15% on Co", "1.91: down, empty, 44% on W, 43% on Se, 13% on Co"], "r²SCAN+rVV10 with spin–orbit coupling": ["0.19: filled", "0.54 (×2): filled", "0.59 (×2): filled", "0.71: filled", "1.37: empty"]}, "charge_correction_eV": 3.17, "nearest_atoms": ["Co 0.00 0.00 0.00", "Se 1.61 -0.93 -1.66", "Se 1.61 -0.93 1.66", "Se -1.62 -0.93 1.66", "Se -1.62 -0.93 -1.66", "Se 0.00 1.89 1.67", "Se 0.00 1.89 -1.67", "W 3.26 -0.03 0.00", "W 1.61 -2.83 0.00", "W -1.62 -2.83 0.00", "W -3.26 -0.04 0.00", "W 1.62 2.85 0.00", "W -1.62 2.86 0.00"], "next_states_found": [{"higher_by_eV": {"HSE06": 0.21}, "net_spin_μB": 3, "structure": "One Co lies 0.09 Å sideways from a site of W, with 6 Se at 2.46 (×2) and 2.55 (×4) Å and 6 W at 3.18 (×2), 3.27 (×2) and 3.38 (×2) Å. Its moments are opposed (a broken-symmetry state), so this isn't a true gap between multiplets."}, {"higher_by_eV": {"HSE06": 0.47}, "net_spin_μB": 1, "structure": "One Co lies 0.27 Å along the normal and 0.58 Å sideways from a site of W, with 5 Se at 2.29 (×2), 2.32, 2.34 and 2.41 Å and 3 W at 2.76, 2.83 and 3.25 Å. From it, that site's other neighbours are 1 Se at 3.40 Å."}]}], "lowest_neutral_shapes_of_the_search": [{"method": "r²SCAN+rVV10, roughly, in the small cell", "above_the_lowest_eV": 0.0, "net_spin_μB": 3, "structure": "One Co lies 0.27 Å sideways from a site of W, with 6 Se at 2.37 (×4) and 2.62 (×2) Å and 4 W at 3.02 (×2) and 3.31 (×2) Å."}, {"method": "r²SCAN+rVV10, roughly, in the small cell", "above_the_lowest_eV": 0.06, "net_spin_μB": 1, "structure": "One Co lies 0.24 Å sideways from a site of W, with 6 Se at 2.34 (×2) and 2.41 (×4) Å and 4 W at 3.07 (×2) and 3.29 (×2) Å."}, {"method": "r²SCAN+rVV10, roughly, in the small cell", "above_the_lowest_eV": 0.07, "net_spin_μB": 1, "structure": "One Co lies 0.27 Å along the normal and 0.45 Å sideways from a site of W, with 5 Se at 2.28, 2.33 (×2) and 2.40 (×2) Å and 4 W at 2.85, 2.95, 3.14 and 3.45 Å. From it, that site's other neighbours are 1 Se at 3.34 Å."}, {"method": "r²SCAN+rVV10, roughly, in the small cell", "above_the_lowest_eV": 0.13, "net_spin_μB": 1, "structure": "One Co lies 0.06 Å along the normal and 0.34 Å sideways from a site of W, with 6 Se at 2.33 (×2), 2.38 (×2), 2.50 and 2.76 Å and 4 W at 2.94, 3.06, 3.11 and 3.38 Å."}], "run_times": ["r²SCAN+rVV10 single point in our DFT code (48 atoms): 22 s on 4 vCPUs (AMD EPYC).", "r²SCAN+rVV10 rough relaxations of the search, up to eight in turn, in our DFT code, 23 runs (48 atoms): 64 to 1,584 s each on 4 vCPUs (AMD EPYC 9755).", "relaxations with a learned potential, and not DFT (48 atoms): 3 s on one shared H100.", "r²SCAN+rVV10 single point in our DFT code, 7 runs (108 atoms): 49 to 380 s each on 16 vCPUs (AMD EPYC, AMD EPYC 9755, Intel Xeon 6975P-C).", "r²SCAN+rVV10 relaxation in our DFT code, 19 runs (108 atoms): 114 to 1,199 s each on 16 vCPUs (AMD EPYC 9755, Intel Xeon 6975P-C).", "HSE06 single point in our DFT code (108 atoms): 206 s on 16 vCPUs (Intel Xeon).", "HSE06 relaxation in our DFT code, 23 runs (108 atoms): 13 to 57 s each on one H100.", "HSE06 search for a lower electronic state in our DFT code, 6 runs (108 atoms): 69 to 113 s each on one H100.", "r²SCAN+rVV10 search for a lower electronic state in our DFT code, 7 runs (108 atoms): 628 to 1,953 s each on 16 vCPUs (AMD EPYC 9755).", "screened hybrid single point in our DFT code (108 atoms): 33 s on one H100.", "screened hybrid single point with a search for a lower electronic state in our DFT code, 5 runs (108 atoms): 164 to 228 s each on one H100.", "rev-vdW-DF2 single point in our DFT code (108 atoms): 39 s on 16 vCPUs (Intel Xeon).", "rev-vdW-DF2 relaxation with a search for a lower electronic state in our DFT code, 5 runs (108 atoms): 262 to 371 s each on 16 vCPUs (AMD EPYC 9755, Intel Xeon 6975P-C).", "r²SCAN+rVV10 spin–orbit single point in our DFT code (108 atoms): 20 s on one H100.", "r²SCAN+rVV10 spin–orbit single point with a search for a lower electronic state in our DFT code, 5 runs (108 atoms): 47 to 80 s each on one H100."]}